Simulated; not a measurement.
{"formula": "Cs2Y2UTe6", "space_group": "C2/m", "property": "band gap", "method": {"name": "HSE06, without phonons or spin–orbit coupling", "program": "dft", "known_error": "We have no test on such magnets, and in our tests on four magnetic dioxides of actinides HSE06 missed the measured gap by 0.3 eV on average."}, "notes": ["Whether the gap is direct is judged in the zone of the magnetic cell, which is twice as large as the crystal's primitive cell and folds its bands.", "Spin–orbit coupling, which is left out, splits a partly filled f shell, and may change this gap markedly.", "The remaining notes are on the crystal's structure and ground state.", "A partly filled 5f shell has several states in r²SCAN, and a calculation can end in one that is up to 0.1 eV per atom above the lowest, with another gap and another ranking of the magnetic orders.", "The ground state's moments on uranium are the spins alone, without the orbital moments that spin–orbit coupling brings. The real moments on uranium, and their order, may be quite different, or they may vanish.", "r²SCAN+rVV10 can choose the wrong magnetic order, or give one to a crystal that really has none."], "caution": "The crystal's structure or ground state is in some doubt; see the notes after the results.", "values": {"band_gap_eV": 1.73, "gap_type": "indirect", "least_direct_gap_eV": 1.81, "band_gap_with_spin_orbit_eV": null}, "structure": {"cell": {"a": 7.636, "b": 13.242, "c": 9.448, "beta": 105.78}, "sites": [["Cs", "4g", 0, 0.1668, 0], ["Y", "4h", 0, 0.3324, 0.5], ["U", "2c", 0, 0, 0.5], ["Te", "4i", 0.2692, 0, 0.309], ["Te", "8j", 0.2318, 0.1645, 0.6922]], "relaxed_in": "r²SCAN+rVV10", "starting_structure": "a calculated one from the Alexandria database"}, "ground_state": {"method": "r²SCAN+rVV10", "program": "dft", "energy_above_hull_meV_per_atom": 25, "band_gap_eV": 0.78, "band_gap_with_spin_orbit_eV": 0.57, "magnetic_order": "antiferromagnetic"}, "notes_on_the_results": {"notes": ["HSE06 with spin–orbit coupling isn't set up here for magnets. The change that the coupling makes in r²SCAN+rVV10 would leave a gap of 1.52 eV, but what it does to this partly filled shell there needn't hold in HSE06.", "The remaining notes are on the crystal's structure and ground state.", "The ground state's band edges weren't searched for again with spin–orbit coupling, so its gap with that may be too wide."]}, "run_times": {"this_property": ["HSE06 single point with band energies, 2 runs (22 atoms, 6 k-points, bands at 7 k-points, spin-polarised): 18 to 32 min each on 32 vCPUs (AMD EPYC).", "PBEsol+U single point, 2 runs (22 atoms, 4 k-points, spin-polarised): 15 s to 5.5 min each on 4 vCPUs (AMD EPYC).", "PBEsol+U search for the lowest filling of the orbitals (22 atoms, 4 k-points, spin-polarised, light settings): 3.9 min on 4 vCPUs (AMD EPYC).", "Together these used 27 vCPU-hours."]}}